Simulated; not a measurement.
{"formula": "Ac2BiIrO8", "space_group": "P-1", "property": "altermagnetism and spin splitting", "method": {"name": "r²SCAN", "program": "dft", "known_error": "Its classing of a given order agreed with a second analysis for all 137 antiferromagnets in our tests, so it is as sure as the calculated order and structure."}, "notes": ["These values belong to the calculated collinear order, which may well not be the real one, and another order would have others.", "The values leave out spin–orbit coupling.", "The remaining notes are on the crystal's structure and ground state.", "The magnetic orders were compared without spin–orbit coupling, which is strong on Ir, and can change which is lowest.", "r²SCAN can choose the wrong magnetic order, or give one to a crystal that really has none."], "caution": "The crystal's structure or ground state is in some doubt; see the notes after the results.", "values": {"is_altermagnet": false, "largest_spin_moment_within_a_sphere_μB": 0.81}, "structure": {"cell": {"a": 5.391, "b": 6.284, "c": 6.442, "alpha": 75.87, "beta": 75.69, "gamma": 70.29}, "sites": [["Bi", "1a", 0, 0, 0], ["Ac", "2i", 0.3831, 0.3525, 0.3096], ["Ir", "1b", 0, 0, 0.5], ["O", "2i", 0.2141, 0.0669, 0.2082], ["O", "2i", 0.2016, 0.6811, 0.5297], ["O", "2i", 0.2298, 0.06, 0.6647], ["O", "2i", 0.2557, 0.6692, 0.0175]], "relaxed_in": "r²SCAN", "starting_structure": "a calculated one from the Alexandria database"}, "ground_state": {"method": "r²SCAN", "program": "dft", "energy_above_hull_meV_per_atom": 8, "magnetic_order": "antiferromagnetic"}, "notes_on_the_results": {"notes": ["In the calculated order, spins are opposed in all of the Ir–Ir pairs at 5.39 Å and in all at 6.28 Å. The real crystal's pattern can be another.", "It isn't an altermagnet, since a translation takes one spin's atoms to the other's, which makes the two spins' bands the same at every k-point. None of the orders that were searched is one.", "The remaining notes are on the crystal's structure and ground state.", "Without a U, the gap in r²SCAN of a compound with moments on an open d shell can be several times too narrow."]}}